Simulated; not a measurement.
{"formula": "Ba2LaInS5", "space_group": "Cmc2_1", "property": "phonon spectrum", "method": {"name": "harmonic phonons by finite displacements in r²SCAN+rVV10", "program": "The DFT code for the forces and phonopy 4.13 for the dynamical matrices, with our own scripts for the force constants, their interpolation and the sums", "known_error": "In our tests of r²SCAN on insulators without moments, the highest optical frequency at Γ, without any longitudinal shift, was typically 1.3% from the measured one (91 crystals) and the entropy at 298 K 1.2% (62), with nine in ten within about 6 and 4%, but one soft polar mode was 30% too low. Those tests had phonopy's usual interpolation, and not this one, which hasn't been tested against measurement. It's least sure for the softest sound waves, which it can make too stiff or too soft, and so for the displacements, above all in layers, chains or molecules."}, "notes": ["The force constants are from frozen waves at 6 distinct wavevectors, on a superlattice that is at least 8 Å across.", "The LO–TO splitting is from Born charges and ε∞ found by perturbation theory with r²SCAN.", "The optical frequencies at Γ are without the shift of the longitudinal modes.", "On a superlattice under 10 Å across the displacements may be off by 5% or more, since it has few of the long waves on which they rest.", "The sums over the modes are given whether or not the crystal survives to each temperature, and leave out anharmonicity and thermal expansion.", "An instability between the calculated wavevectors could be missed, as could a weak one to a uniform strain.", "The Debye temperature is that of a Debye spectrum with the same mean frequency, and can lie far from the usual one, which rests on the sound waves.", "Wavevectors q are in the reciprocal axes of the conventional cell. After ≡ comes the shortest equivalent one.", "The remaining notes are on the crystal's structure and ground state.", "The gap in r²SCAN+rVV10 is typically 20 to 30% too narrow, by our tests."], "values": {"has_imaginary_modes": false, "highest_frequency_cm-1": 351, "optical_frequencies_at_gamma_cm-1": [39, 46, 52, 55, 60, 61, 62, 70, 70, 71, 77, 81, 81, 82, 85, 93, 95, 98, 107, 121, 128, 158, 160, 162, 164, 174, 174, 178, 180, 181, 186, 188, 189, 197, 202, 210, 212, 217, 223, 242, 248, 249, 259, 261, 270, 270, 277, 283, 284, 334, 350], "highest_longitudinal_frequency_at_gamma_cm-1": 351, "frequencies_at_zone_boundary_cm-1": {"q = (1, 0, 0) ≡ (0, 1, 0)": [27, 30, 36, 40, 44, 46, 55, 61, 62, 63, 67, 68, 71, 77, 78, 80, 81, 85, 98, 99, 105, 110, 118, 125, 158, 159, 161, 167, 174, 175, 182, 186, 188, 188, 189, 197, 197, 210, 212, 222, 226, 232, 238, 254, 257, 266, 268, 271, 272, 283, 284, 286, 334, 350], "q = (0, 0, 1/2)": [27, 27, 34, 34, 45, 45, 49, 49, 67, 67, 70, 70, 76, 76, 78, 78, 80, 80, 93, 93, 108, 108, 125, 125, 159, 159, 163, 163, 174, 174, 178, 178, 186, 186, 188, 188, 209, 209, 212, 212, 226, 226, 247, 247, 258, 258, 268, 268, 279, 279, 283, 283, 348, 348], "q = (1, 0, 1/2) ≡ (0, 1, 1/2)": [30, 30, 40, 40, 48, 48, 54, 54, 56, 56, 75, 75, 77, 77, 80, 80, 84, 84, 92, 92, 106, 106, 122, 122, 159, 159, 163, 163, 174, 174, 187, 187, 187, 187, 191, 191, 206, 206, 211, 211, 232, 232, 245, 245, 262, 262, 269, 269, 278, 278, 283, 283, 345, 345], "q = (1/2, 1/2, 0)": [52, 53, 66, 66, 68, 70, 72, 73, 73, 80, 82, 83, 84, 85, 90, 90, 102, 108, 116, 118, 122, 123, 143, 144, 158, 159, 174, 175, 177, 178, 190, 190, 190, 194, 204, 205, 209, 216, 217, 218, 220, 222, 228, 228, 237, 238, 257, 258, 272, 272, 302, 304, 331, 338], "q = (1/2, 1/2, 1/2)": [52, 52, 66, 66, 69, 69, 74, 74, 77, 77, 81, 81, 85, 85, 90, 90, 103, 103, 118, 118, 124, 124, 143, 143, 158, 158, 175, 175, 178, 178, 190, 190, 193, 193, 205, 205, 210, 210, 216, 216, 221, 221, 231, 231, 238, 238, 257, 257, 272, 272, 303, 303, 334, 334]}, "dispersion_cm-1": {"(ζ, 0, 0)": {"ζ = 0": [0, 0, 0, 39, 46, 51, 55, 60, 61, 62, 70, 70, 71, 77, 81, 81, 82, 85, 93, 95, 98, 107, 121, 128, 160, 161, 162, 164, 174, 175, 177, 180, 181, 188, 189, 197, 202, 207, 210, 217, 223, 242, 248, 249, 254, 259, 261, 270, 270, 277, 284, 316, 334, 350], "ζ = 1/2*": [50, 52, 66, 67, 69, 70, 72, 73, 74, 80, 81, 84, 86, 86, 88, 89, 102, 108, 117, 119, 121, 123, 144, 144, 157, 159, 174, 177, 177, 178, 189, 189, 191, 194, 204, 205, 208, 216, 217, 218, 219, 223, 228, 228, 237, 237, 257, 258, 272, 273, 302, 304, 331, 337], "ζ = 1": [27, 30, 36, 40, 44, 46, 55, 61, 62, 63, 67, 68, 71, 77, 78, 80, 81, 85, 98, 99, 105, 110, 118, 125, 158, 159, 161, 167, 174, 175, 182, 186, 188, 188, 189, 197, 197, 210, 212, 222, 226, 232, 238, 254, 257, 266, 268, 271, 272, 283, 284, 286, 334, 350]}, "(0, ζ, 0)": {"ζ = 0": [0, 0, 0, 39, 46, 52, 55, 61, 62, 63, 70, 70, 72, 77, 81, 81, 84, 85, 93, 95, 101, 107, 121, 128, 158, 160, 162, 172, 174, 174, 177, 181, 185, 186, 189, 197, 199, 210, 212, 216, 223, 242, 248, 249, 252, 259, 270, 270, 276, 283, 284, 287, 334, 351], "ζ = 1/2*": [19, 23, 24, 39, 43, 49, 55, 61, 62, 63, 68, 70, 72, 78, 81, 82, 84, 86, 89, 99, 104, 108, 119, 128, 158, 159, 161, 169, 174, 174, 181, 185, 186, 186, 189, 196, 198, 210, 212, 220, 223, 239, 240, 252, 256, 261, 270, 270, 274, 283, 284, 286, 334, 351], "ζ = 1": [27, 30, 36, 40, 44, 46, 55, 61, 62, 63, 67, 68, 71, 77, 78, 80, 81, 85, 98, 99, 105, 110, 118, 125, 158, 159, 161, 167, 174, 175, 182, 186, 188, 188, 189, 197, 197, 210, 212, 222, 226, 232, 238, 254, 257, 266, 268, 271, 272, 283, 284, 286, 334, 350]}, "(0, 0, ζ)": {"ζ = 0": [0, 0, 0, 39, 47, 51, 55, 60, 61, 62, 70, 70, 71, 77, 81, 81, 82, 88, 94, 95, 98, 110, 121, 128, 158, 160, 162, 164, 174, 174, 178, 180, 186, 186, 188, 189, 202, 210, 212, 214, 217, 242, 242, 248, 249, 261, 268, 270, 277, 281, 283, 284, 346, 350], "ζ = 1/4*": [14, 18, 23, 37, 46, 47, 50, 60, 64, 65, 67, 69, 72, 77, 80, 81, 81, 85, 92, 93, 104, 110, 123, 128, 158, 159, 162, 164, 174, 174, 178, 179, 186, 187, 187, 188, 204, 211, 212, 213, 219, 234, 245, 248, 253, 260, 268, 269, 278, 280, 283, 283, 346, 349], "ζ = 1/2": [27, 27, 34, 34, 45, 45, 49, 49, 67, 67, 70, 70, 76, 76, 78, 78, 80, 80, 93, 93, 108, 108, 125, 125, 159, 159, 163, 163, 174, 174, 178, 178, 186, 186, 188, 188, 209, 209, 212, 212, 226, 226, 247, 247, 258, 258, 268, 268, 279, 279, 283, 283, 348, 348]}}, "density_of_states": {"bin_width_cm-1": 20, "percent_of_modes": [0, 2, 6, 13, 10, 8, 3, 4, 8, 10, 9, 7, 6, 5, 1, 2, 3, 1]}, "mean_frequency_cm-1": 162, "mean_frequency_by_element_cm-1": {"Ba": 89, "La": 114, "In": 114, "S": 210}, "debye_temperature_of_the_mean_frequency_K": 310, "widest_gap_cm-1": 15, "branch_groups": [{"branches": 24, "range_cm-1": [0, 144], "kinetic_energy_percent": {"Ba": 47, "La": 20, "In": 20, "S": 13}}, {"branches": 28, "range_cm-1": [153, 316], "kinetic_energy_percent": {"S": 90}}, {"branches": 2, "range_cm-1": [331, 351], "kinetic_energy_percent": {"S": 80, "In": 19}}], "zero_point_energy_meV_per_atom": 30.1, "vibrational_free_energy_meV_per_atom": {"50 K": 29, "100 K": 24, "200 K": 3, "298 K": -29, "600 K": -170, "1000 K": -417}, "vibrational_entropy_J_per_K_mol_atoms": {"50 K": 4.9, "100 K": 13.4, "200 K": 26.8, "298 K": 35.8, "600 K": 52.7, "1000 K": 65.3}, "isochoric_heat_capacity_J_per_K_mol_atoms": {"50 K": 8.4, "100 K": 16.1, "200 K": 21.9, "298 K": 23.5, "600 K": 24.6, "1000 K": 24.8}, "isochoric_specific_heat_at_298_K_J_per_g_K": 0.306, "mean_on_site_force_constant_N_per_m": {"Ba": 74, "La": 136, "In": 142, "S": 91}, "rms_displacement_along_one_axis_at_298_K_Å": {"Ba": 0.104, "La": 0.097, "In": 0.126, "S": 0.106}, "rms_displacement_along_one_axis_at_0_K_Å": {"Ba": 0.04, "La": 0.037, "In": 0.045, "S": 0.055}, "rms_displacement_by_axis_at_298_K_Å": {"Ba": {"a": 0.092, "b": 0.109, "c": 0.109}, "La": {"a": 0.082, "b": 0.105, "c": 0.103}, "In": {"a": 0.094, "b": 0.163, "c": 0.112}, "S": {"a": 0.098, "b": 0.114, "c": 0.107}}}, "structure": {"cell": {"a": 4.232, "b": 18.173, "c": 12.894}, "sites": [["Ba", "4a", 0, 0.1118, 0], ["Ba", "4a", 0, 0.1312, 0.3706], ["La", "4a", 0, 0.2122, 0.6669], ["In", "4a", 0, 0.4569, 0.2416], ["S", "4a", 0, 0.0461, 0.6359], ["S", "4a", 0, 0.2882, 0.0197], ["S", "4a", 0, 0.3214, 0.3154], ["S", "4a", 0, 0.365, 0.6831], ["S", "4a", 0, 0.493, 0.9148]], "relaxed_in": "r²SCAN+rVV10", "starting_structure": "a calculated one from the Alexandria database"}, "ground_state": {"method": "r²SCAN+rVV10", "program": "dft", "energy_above_hull_meV_per_atom": 24, "magnetic_order": "none"}, "notes_on_the_results": {"notes": ["For the interpolation, each force constant, apart from the dipoles' part, which is summed by Ewald's method, is shared among its pair's periodic images, with weights that fall as the seventh power of their distance, and the shares are then adjusted to meet Born and Huang's conditions of rotational invariance and zero stress. That leaves the modes at the superlattice's own wavevectors as they were calculated.", "The zone's boundary is listed only where a wave doubles the cell. The softest mode there has 43% of its kinetic energy on Ba, 24% on La, 17% on In and 16% on S. Ba moves furthest.", "The dispersion's lines are in the reciprocal axes of the conventional cell, and run from Γ up to the wave that doubles the primitive cell. A point with * is interpolated, which is least sure for the lowest branches, and can make a real mode imaginary, or an imaginary one real. At ζ = 0 the longitudinal modes have their shift for that direction. On a superlattice under 10 Å across, a low mode with * can be off by half or more, as one was in our test of HfVGe."]}, "run_times": {"this_property": ["r²SCAN+rVV10 single point, 145 runs: from 16 s (18 atoms, 64 k-points) to 42 s (36 atoms, 32 k-points) on 16 vCPUs (AMD EPYC), summing to 69 min.", "r²SCAN DFPT permittivity and Born charges with their ground state (18 atoms, 40 k-points, further k-points of its own for the field's response): 45 s on 16 vCPUs (AMD EPYC).", "phonopy, phonon spectrum and thermal properties from given force constants (18 atoms): 3 s on 4 vCPUs (AMD EPYC).", "phonopy, phonon spectrum and thermal properties from given force constants (18 atoms): 26 s on 1 vCPU (Intel Xeon).", "phonopy, phonon density of states from given force constants (18 atoms): 6 s on 1 vCPU (Intel Xeon).", "phonopy, phonon dispersion from given force constants (18 atoms): 1 s on 1 vCPU (Intel Xeon).", "Together these used 19 vCPU-hours."]}}